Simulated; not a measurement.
{"material": "amorphous Si₅₁B₃₉P₁₀ oxide", "nominal_atomic_percent": {"B": 13.66, "O": 64.97, "P": 3.5, "Si": 17.86}, "how_its_cells_were_made": "The learned potential PET-MAD-S 1.6 cooled 6 melts of about 100 atoms (starting temperature 4000 to 4500 K) at 110 to 120 K/ps, with its pressure corrected to DFT's, to 45% of their starting temperature, and then to 300 K in a few ps. VASP, in r²SCAN+rVV10 without spin, then relaxed each glass's atoms and volume at 0 K. Springs kept the hot anions from pairing. So fast a quench leaves more disorder than a real glass has, and the composition may really crystallise or unmix.", "cell": "Number 5 of 6. One cell's values scatter about the glass's.", "atoms_in_the_cell": {"B": 14, "O": 65, "P": 4, "Si": 17}, "structure": {"method": "A learned potential's quench, last relaxed in r²SCAN+rVV10 by our DFT code.", "cubic_cell_side_angstrom": 11.291, "positions_angstrom": {"B": [[9.53, 3.21, 4.71], [0.28, 4.92, 4.75], [3.64, 3.19, 3.54], [0.4, 10.98, 11.11], [6.98, 0.75, 1.31], [2.32, 11.11, 1.53], [4.56, 2.7, 6.55], [7.97, 2.95, 0.7], [4.8, 11.03, 9.62], [8.97, 1.68, 8.41], [7.05, 5.96, 1.52], [7.35, 8.93, 6.31], [6.12, 8.02, 8.09], [9.85, 2.4, 10.7]], "O": [[2.55, 2.59, 4.1], [7.93, 8.63, 5.07], [9.56, 7.3, 6.43], [0.06, 6.68, 8.37], [10.34, 11.18, 11.29], [0.51, 8.59, 6.65], [1.15, 6.17, 2.21], [4.38, 2.59, 2.58], [9.68, 1.94, 5.17], [10.94, 10.99, 6.02], [6.3, 8.19, 6.73], [1.01, 8.58, 2.96], [3.22, 2.88, 6.6], [0.93, 10.89, 9.86], [7.76, 1.53, 7.78], [8.35, 10.48, 9.73], [1.88, 10.64, 7.43], [0.17, 6.22, 4.41], [7.8, 6.78, 0.75], [11.22, 2.25, 10.55], [2.19, 3.11, 9.77], [7.21, 3.81, 11.26], [1.81, 10.03, 4.84], [3.54, 0.15, 9.27], [7.66, 5.08, 2.39], [5.65, 0.48, 1.48], [1.28, 6.42, 10.81], [4.89, 7.77, 8.58], [5.9, 0.5, 9.36], [7.39, 2.04, 1.53], [10.17, 7.06, 1.96], [11.29, 4.47, 9.63], [0.86, 1.96, 6.09], [2.68, 8.97, 9.41], [8.62, 6.31, 4.44], [1.03, 4.06, 0.57], [5.01, 9.82, 10.22], [1.13, 10.8, 0.95], [5.17, 1.62, 7.11], [6.04, 3.12, 9.03], [4.17, 7.49, 11.11], [3.4, 8.27, 3.84], [9.95, 6.56, 10.62], [7.22, 8.2, 8.92], [1.33, 4.49, 5.5], [5.38, 3.59, 5.88], [10.18, 8.25, 4.11], [4.23, 5.89, 6.1], [2.73, 10.39, 2.63], [7.96, 9.86, 7.1], [9.86, 8.79, 8.53], [10.57, 4.03, 4.39], [5.7, 6.03, 1.5], [8.96, 2.02, 9.74], [8.24, 3.68, 4.55], [5.1, 5.09, 10.44], [6.22, 5.45, 4.59], [9.22, 8.88, 0.34], [9.35, 2.94, 0.55], [4.03, 4.45, 3.98], [4.85, 2.54, 0.03], [3.26, 5.35, 0.98], [3.09, 0.83, 1.05], [10.14, 1.54, 7.74], [7.85, 11.07, 0.94]], "P": [[0.93, 3.44, 10.41], [4.87, 4.95, 5.21], [9.13, 7.64, 4.97], [2.31, 9.2, 3.58]], "Si": [[6.23, 1.69, 8.32], [0.11, 7.17, 3.05], [5.75, 3.62, 10.53], [10.69, 7.86, 7.51], [4.48, 1.61, 1.3], [8.94, 10.41, 11.25], [8.34, 9.34, 8.61], [0.0, 6.09, 9.87], [7.66, 5.06, 3.99], [4.16, 8.48, 9.85], [4.57, 6.03, 0.35], [1.97, 3.0, 5.59], [0.98, 10.08, 6.22], [1.68, 5.56, 0.86], [9.32, 7.31, 0.63], [2.24, 10.5, 9.0], [10.71, 1.29, 6.24]]}}, "density": {"method": "The volume that VASP's r²SCAN+rVV10 gave after the learned potential's quench.", "known_error": "It was 4% from the measured density (root mean square) in 45 oxide glasses and dense films.", "g_per_cm3": 2.07}, "thermal_conductivity": {"method": "Calculated by the harmonic theory of Allen and Feldman, in r²SCAN+rVV10 without spin, by our plane-wave PAW DFT code. That relaxed the cell's atoms again at its volume, to 0.003 eV/Å, and found its force constants by perturbation theory, at 500 eV and Γ. They were interpolated to 4×4×4 wavevectors, with the long-ranged forces of the Born charges. A mode's diffusivity sums its couplings to the others by the heat flux, and we gave that sum's delta function a Gaussian's standard deviation of 1.7 meV, which is four spacings of the lower half of the modes. The modes have Bose–Einstein statistics, and the structure is frozen at every temperature. Anharmonicity, the long free paths of sound waves, any electrons' heat and a film's interfaces are left out.", "known_error": "It usually reads low, and it failed its check on films. For about 55 bulk oxide glasses at room temperature, it gave a median 0.8 of the measured value, and 0.65 to 1.1 for eight in ten. About a quarter of those were measured as diffusivities, which we multiplied by our own heat capacities. For 19 oxide and nitride films the median was 0.8 too, but that range was 0.5 to 1.6, and it predicted the changes between one laboratory's films no better than assuming none. In–Zn and In–Ga–Zn oxides read 0.45 to 0.75, and no oxide of Hf or Zr could be checked. Other temperatures are nearly unchecked, and the cold values can be much lower still, as Si₃N₄'s was at 100 K.", "at_300_k_w_per_m_k": 0.675, "along_x_y_and_z_at_300_k_w_per_m_k": [0.839, 0.559, 0.627], "by_temperature_w_per_m_k": {"100 K": 0.341, "150 K": 0.464, "200 K": 0.554, "250 K": 0.622, "300 K": 0.675, "400 K": 0.752, "500 K": 0.804, "600 K": 0.84}}, "dielectric_response": {"method": "Perturbation theory in r²SCAN+rVV10 by our DFT code, on a shifted 2×2×2 mesh, with the ions' part from the harmonic modes at Γ. One soft mode can dominate that part in a cell.", "known_error": "These weren't themselves checked against measurements. In 356 oxide cells both constants were a median 2% above those of a method in VASP, whose static constant erred by about 25% against measured oxides. That one was 1.6 to 1.8 times too high for five of nine films with much La or Zr, and only 0.4 to 0.6 of the four highest measured constants, those of Nb₂O₅, SrTa₂O₆, LaLuO₃ and a bismuth borate.", "electronic_dielectric_constant": 2.12, "static_dielectric_constant": 3.67, "mean_born_charges_e": {"B": 2.23, "O": -1.55, "P": 3.39, "Si": 3.29}}, "run_times": ["r²SCAN+rVV10 relaxation, perturbation theory with a field and Allen–Feldman sums in our DFT code (100 atoms): 382 s on 16 vCPUs (AMD EPYC)."]}